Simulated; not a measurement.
{"formula": "LiZnPO4", "space_group": "Pna2_1", "property": "piezoelectric response", "method": {"name": "r²SCAN, from the Berry phases and stresses of strained cells, the Born charges and the vibrations at Γ, at 0 K", "program": "dft", "known_error": "In our tests of r²SCAN on three crystals like wurtzite, d₃₃ was 2 to 20% from the measured one, and a soft crystal's coefficients, or those whose electrons' and atoms' parts largely cancel, can be much further off."}, "notes": ["The coefficients are the independent ones of one domain, in Voigt's notation, with x along a and y in the plane of a and b. e is for a held strain, and d for a free crystal. Both change sign in the inverted crystal.", "The remaining notes are on the crystal's structure and ground state.", "The gap in r²SCAN is typically 20 to 30% too narrow, by our tests."], "values": {"largest_longitudinal_e_C_per_m2": 0.18, "largest_longitudinal_d_pC_per_N": 2.3, "largest_shear_d_pC_per_N": 4.2, "size_of_hydrostatic_d_pC_per_N": 0.4, "largest_longitudinal_g_mV_m_per_N": 44.8, "largest_thickness_coupling_k2_percent": 0.6, "largest_shear_thickness_coupling_k2_percent": 1.3, "largest_clamped_film_e31f_C_per_m2": 0.15, "largest_harvesting_figure_GPa": 0.42, "e_C_per_m2": {"e15": -0.16, "e24": 0.13, "e31": -0.12, "e32": 0.08, "e33": -0.03}, "d_pC_per_N": {"d15": -4.2, "d24": 3.5, "d31": -1.7, "d32": 1.4, "d33": 0.0}, "elastic_constants_GPa": {"C11": 99.6, "C12": 34.2, "C13": 45.8, "C22": 103, "C23": 37.3, "C33": 90.0, "C44": 38.3, "C55": 38.4, "C66": 23.8}}, "structure": {"cell": {"a": 10.007, "b": 4.96, "c": 6.652}, "sites": [["Li", "4a", 0.1546, 0.1848, 0], ["Zn", "4a", 0.1551, 0.1851, 0.5004], ["P", "4a", 0.0935, 0.6833, 0.7502], ["O", "4a", 0.0559, 0.2433, 0.2519], ["O", "4a", 0.1143, 0.3749, 0.7492], ["O", "4a", 0.1594, 0.7988, 0.5588], ["O", "4a", 0.1603, 0.8003, 0.94]], "relaxed_in": "r²SCAN", "starting_structure": "a calculated one from the Materials Project"}, "ground_state": {"method": "r²SCAN", "program": "dft", "energy_above_hull_meV_per_atom": 0, "magnetic_order": "none"}, "notes_on_the_results": {"notes": ["The longitudinal e is largest in size along (x, y, z) = (0.80, 0.00, 0.60), at −0.18 C/m². Of that, +0.08 comes from the electrons with the atoms held, and −0.26 from the atoms' shifts, to which the vibration at 204 cm⁻¹ (61% Zn and 30% O, by kinetic energy) gives −0.18.", "A plate's most nearly longitudinal thickness vibration has a coupling k² of up to 0.6%, with the plate's normal along (x, y, z) = (0.80, 0.00, 0.60). Along it, the static permittivity with the cell held is 5.6, and the stiffness against stretching is 109 GPa. A shear thickness vibration's k² is up to 1.3%, with the normal along a. Its motion is along (x, y, z) = (0.00, 0.00, 1.00), with an e of 0.16 C/m² in size and a stiffness at zero field of 38.4 GPa. The static permittivity along that normal is 6.0.", "In a film that its substrate holds in the plane, the transverse coefficient e₃₁,f, which is the charge on its faces for a stretch in the plane, is up to 0.15 C/m² in size, with the film's normal along (x, y, z) = (0.71, 0.71, 0.03). With that normal, e₃₁,f is +0.15 C/m² for a stretch along (x, y, z) = (−0.51, 0.48, 0.71), against −0.15 for one across that. Of the +0.15, −0.08 comes from the electrons with the atoms held, and +0.23 from the atoms' shifts, to which the vibration at 221 cm⁻¹ (46% O, 35% Zn and 17% P, by kinetic energy) gives +0.14. The harvesting figure e₃₁,f²/ε is up to 0.42 GPa, with the normal along (x, y, z) = (0.71, 0.71, 0.03), where the film's relative permittivity is 5.8.", "In size, the largest longitudinal d is 2.3 pC/N, along (x, y, z) = (0.81, 0.00, 0.58). The largest voltage coefficient g of a plate with electrodes on its faces, which is d over the free crystal's permittivity, both along its normal, is 44.8 mV m/N, along (x, y, z) = (0.80, 0.00, 0.61). The largest shear coefficient of any cut is 4.2 pC/N in size, with the field along a, and the shear in a plane that contains the field. The hydrostatic coefficient, which is the polarisation that an equal pressure on all sides gives, is 0.4 pC/N in size. For a field along the polar axis, in whichever sense gives the larger result, the least of the three principal strain coefficients is −1.4 pC/N."]}, "run_times": {"this_property": ["r²SCAN DFPT Γ-point phonons, permittivity and Born charges with their ground state (28 atoms, 36 k-points, further k-points of its own for the field's response): 1.9 min on 16 vCPUs (Intel Xeon).", "r²SCAN single point with Berry-phase polarisation (28 atoms, 60 k-points): 29 s on 4 vCPUs (Intel Xeon).", "r²SCAN single point with Berry-phase polarisation, 6 runs (28 atoms, 60 k-points): 6 to 19 s each on 16 vCPUs, summing to 87 s.", "Together these used 56 vCPU-minutes."]}}